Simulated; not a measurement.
{"formula": "Rb3BeF5", "space_group": "I4/mcm", "property": "orbital make-up of the electronic states", "method": {"name": "r²SCAN, with Löwdin's projections of the states", "program": "our DFT code", "known_error": "In our tests on 61 crystals, our DFT code and VASP agreed within 0.05 eV on a centre and 1 point on a share nine times in ten, but another choice of orbitals often changes a share by 10 to 60% of itself, and typically moves a centre by 0.1 eV, or by 0.3 for an early metal's d and 0.7 for a metal's p."}, "notes": ["Our DFT code projects the states on free atoms' orbitals, made orthogonal by Löwdin's method, and our own script averages over energy, so counts and shares are approximate.", "A shell's centre is the mean energy of the middle 80% of its filled states, over all its element's atoms, and its marks are the means around their 10% and 90% points. Its count includes its share of the bonds, so a formally empty shell has one too.", "What a shell has below the lowest energy that is counted, as in the 2s bands of N, O and F, is left out, so its count can be short.", "Energies are from the valence-band top, and states are counted down to −12 eV, or −17 for Rb 4p. A shell may have gaps between its marks, so its centre is a mean and needn't be a level. Weight in a distant band can pull a mark far out, and the centre too.", "The shares of the highest filled and the lowest empty state are means over any states that are degenerate with them. Those within 0.3 eV can differ, since a flatter band nearby can outweigh that state.", "These states are calculated without spin–orbit coupling, which would split Rb 4p.", "The remaining notes are on the crystal's structure and ground state.", "The gap of a halide in r²SCAN is typically 25 to 35% too narrow, by our tests."], "caution": "Some of these results are doubtful; see the notes after them.", "values": {"filled_shells": {"Rb 4p": {"electrons_per_atom": 6.0, "centre_eV": -7.5, "lower_mark_eV": -7.8, "upper_mark_eV": -7.2}, "F 2p": {"electrons_per_atom": 5.7, "centre_eV": -1.6, "lower_mark_eV": -3.3, "upper_mark_eV": -0.3}}, "shares_within_0.3_eV_of_the_valence_band_top_percent": {"F 2p": 96, "the rest": 4}, "shares_within_0.3_eV_of_the_conduction_band_bottom_percent": {"F 2p": 1, "the rest": 99}, "shares_of_the_highest_filled_state_percent": {"F 2p": 95, "the rest": 5}, "shares_of_the_lowest_empty_state_percent": {"the rest": 100}}, "structure": {"cell": {"a": 7.455, "c": 11.179}, "sites": [["Rb", "4a", 0, 0, 0.25], ["Rb", "8h", 0.1794, 0.6794, 0], ["Be", "4b", 0, 0.5, 0.25], ["F", "4c", 0, 0, 0], ["F", "16l", 0.1196, 0.6196, 0.3316]], "relaxed_in": "r²SCAN", "starting_structure": "a calculated one from the Alexandria database"}, "ground_state": {"method": "r²SCAN", "program": "our DFT code", "energy_above_hull_meV_per_atom": 0, "magnetic_order": "none"}, "notes_on_the_results": {"notes": ["The highest energy at which Rb 4p holds most of the states is −7.10 eV, and the next band begins 3.35 eV above that.", "The rest of the states lies in shells that aren't named, such as most elements' outer s, or in no orbital, as between the atoms. At the conduction-band bottom it is so large that the named shells are a poor description. Most metals' empty p shells aren't projected on, so their neighbours' counts and shares take in part of that weight."]}, "run_times": {"this_property": ["Our DFT code, r²SCAN single point with density of states (18 atoms, 5×5×5 k-mesh, 10×10×10 k-mesh for the density of states): 28 s on 16 vCPUs (Intel Xeon)."]}}